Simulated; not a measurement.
{"material": "amorphous SiO₂/largely crystalline HfO₂ with an oxide layer of 75% Tl and 25% Lu", "family": "dipole layers between amorphous silica and largely crystalline hafnia", "design": {"dopant": "Tl", "codopant": "Lu", "share": 25}, "added_cations_1e14_per_cm2": {"Lu": 1.81, "Tl": 5.44}, "method": "Learned potentials made this structure. NEP89 quenched the two films, and PET-MAD relaxed them, and then, with every mass set to 25 u, melted the middle of the stack at 5000 K, held it at 3200 K for 4.5 ps, cooled it to 1400 K in 9 ps and then to 100 K, and relaxed it. r²SCAN at 500 eV (PAW, Γ point, dipole correction) then relaxed it for up to 12 steps, towards 0.12 eV/Å. Atoms tagged 0 stayed where the potentials put them, and those tagged 2 moved as one body. The undoped stacks' and crystalline oxides' values were calculated beforehand in the DFT code, with the same PAW files. A threshold shift is the vacuum step of a blank, which is the same stack with a layer of HfO₂, less this stack's.", "check_against_measurements": "This method missed its check: for six elements, differences between mean shifts were 0.32 V off, where 0.25 was allowed and predicting no change gives 0.44. That supports a large change's direction, and not its size. The other quantities are unchecked. No measured shift was compared for Lu. No measured shift was compared for Tl.", "limits": "There is no silicon channel, gate metal or fixed charge, and the layer was put at the interface by hand. The potentials have no explicit long-range electrostatics. PET-MAD's energies favour large dipoles more than r²SCAN's do, so it probably exaggerates differences between layers. The slab's free faces can set its gap. The melt's height is fixed by an assumed volume for each oxide, which the added thickness mostly repeats.", "note": "This is one small glass. Its step scatters from glass to glass by 0.6 to 1.2 V, depending on the layer, so only the mean of many is a prediction. A state's shares are as the DFT code divides it among the atoms, and another division would give other shares.", "zero_of_the_shifts": "The blank only adds HfO₂ to HfO₂, which should shift nothing, yet its vacuum step lies 0.26 ± 0.05 V from that of the stack with no layer, for an unknown cause. So the zero of these shifts is unsure by about that much, and those from the blank were mostly more negative than the measured ones.", "threshold_shift_of_all_cells_V": {"mean": -0.872, "standard_error": 0.071, "cells": 125, "mean_from_the_stack_with_no_layer": -0.607}, "r2SCAN": {"vacuum_step_hafnia_less_silica_eV": -1.336, "slab_gap_eV": 3.653, "highest_filled_state_shares": {"Si": 0.04, "O": 0.7, "Hf": 0.0, "Tl": 0.26, "Lu": 0.0}, "lowest_empty_state_shares": {"Si": 0.03, "O": 0.36, "Hf": 0.03, "Tl": 0.58, "Lu": 0.0}, "threshold_shift_V": -0.056, "largest_force_left_eV_per_angstrom": 1.468, "dopants": {"Lu": {"effective_coordination_number": 4.5, "oxygen_bond_angstrom": 2.152, "share_of_its_oxygens_on_Si": 0.38, "share_of_its_oxygens_on_Hf": 0.75}, "Tl": {"effective_coordination_number": 3.74, "oxygen_bond_angstrom": 2.684, "share_of_its_oxygens_on_Si": 0.46, "share_of_its_oxygens_on_Hf": 0.71}}, "Si_O_Si_bridges": 42, "oxygens_on_one_Si": 12, "O_O_bonds": 0}, "structure_from_the_learned_potentials": {"cell_angstrom": [10.5, 10.5, 29.0], "elements": "Si O O O O O O O O O Si Si O Si O O O O O Si O O Si Si Si O O Si O O O O O Si Si Si Si O O O Si O Si O O Si O Si O O O O O O O Si Si O O Si O Si Si O O Si O O O O O Si Hf Hf O Hf Hf O O O Hf O Hf O O O O O O O O O O O Hf Hf O O O O O O O O O O O Hf O O O Hf O Hf Hf O Hf O O Hf O Hf Hf O O Hf O O Hf O O Hf Hf O Hf O O O Hf O Hf O O Hf O Tl Tl O O Lu Tl Lu Tl Tl Tl O O O", "tags": "01001000000011111010000110011010001111010101011010101011001001100001111011121212221222222221112211222112122112121211121212221112211121211112122111111111111111", "positions_angstrom": [[1.001, 0.464, 6.269], [0.737, 8.961, 9.86], [0.733, 9.462, 5.642], [10.414, 1.648, 5.927], [2.798, 7.478, 10.134], [9.079, 9.995, 8.606], [3.467, 5.588, 7.481], [7.79, 6.24, 5.281], [2.524, 7.428, 5.656], [0.857, 7.606, 7.594], [3.625, 1.691, 6.733], [9.263, 5.832, 5.864], [9.821, 2.748, 11.744], [4.765, 9.089, 13.245], [3.705, 1.959, 14.334], [8.246, 0.611, 12.15], [7.635, 6.404, 15.559], [1.061, 4.887, 7.83], [1.435, 1.714, 12.775], [0.24, 6.236, 8.224], [2.949, 3.075, 7.219], [9.174, 3.035, 7.96], [0.988, 7.881, 5.991], [8.946, 6.543, 16.612], [3.333, 2.853, 10.518], [4.939, 6.402, 5.333], [7.831, 2.153, 5.903], [0.632, 1.856, 11.347], [0.339, 6.414, 9.823], [4.55, 7.909, 7.413], [4.554, 1.821, 10.16], [6.599, 3.22, 7.96], [0.977, 0.293, 7.875], [2.572, 4.368, 8.093], [8.272, 2.159, 11.59], [0.098, 10.241, 9.146], [7.427, 9.728, 12.019], [7.469, 9.153, 10.503], [10.41, 6.859, 5.271], [4.404, 8.029, 12.061], [3.802, 6.824, 6.448], [7.87, 2.149, 10.033], [9.294, 2.764, 6.337], [7.94, 4.738, 9.772], [5.089, 1.95, 6.065], [4.233, 8.132, 10.446], [3.263, 4.172, 9.57], [7.906, 3.385, 8.938], [10.484, 0.698, 10.452], [3.947, 0.714, 7.966], [0.897, 7.415, 12.123], [9.305, 6.053, 7.488], [7.249, 3.018, 12.467], [6.349, 5.993, 7.443], [7.982, 8.518, 12.954], [2.6, 2.695, 13.393], [7.565, 9.588, 8.937], [6.233, 4.165, 5.506], [5.895, 10.081, 12.535], [6.339, 5.727, 5.836], [6.504, 0.295, 8.711], [4.929, 0.508, 9.21], [1.222, 7.613, 10.591], [2.498, 0.951, 5.821], [7.126, 8.416, 7.918], [6.422, 2.822, 6.374], [9.533, 4.225, 5.611], [10.314, 6.38, 15.846], [5.434, 7.269, 9.715], [1.807, 2.343, 10.337], [4.419, 9.68, 9.999], [5.906, 7.376, 8.148], [2.037, 3.51, 19.481], [9.008, 1.318, 19.642], [7.466, 6.68, 19.71], [8.916, 7.042, 23.3], [5.423, 9.401, 19.22], [1.912, 8.296, 21.716], [2.84, 9.685, 17.161], [1.916, 0.321, 21.911], [3.665, 9.708, 22.2], [5.415, 8.296, 21.718], [5.571, 5.996, 19.64], [0.168, 5.892, 23.724], [3.665, 3.085, 23.671], [8.915, 5.569, 21.914], [0.165, 8.332, 23.673], [5.413, 3.045, 21.714], [7.161, 3.084, 23.67], [7.164, 8.334, 23.675], [3.666, 0.645, 23.724], [7.569, 2.686, 15.506], [3.847, 4.618, 20.103], [5.769, 0.743, 15.128], [3.665, 4.457, 22.199], [0.165, 9.706, 22.202], [0.329, 4.398, 20.137], [3.125, 1.668, 16.844], [0.166, 3.083, 23.669], [7.164, 0.644, 23.729], [1.916, 3.046, 21.715], [7.226, 9.414, 20.057], [10.184, 9.81, 19.96], [3.666, 5.894, 23.727], [2.119, 4.256, 17.679], [8.914, 8.296, 21.718], [5.417, 0.32, 21.91], [7.158, 0.941, 16.619], [5.49, 4.926, 17.986], [5.414, 5.571, 21.911], [8.704, 7.97, 17.381], [7.165, 9.707, 22.204], [1.069, 1.706, 19.078], [1.917, 7.041, 23.298], [5.654, 2.804, 19.548], [8.658, 0.481, 17.906], [3.94, 0.174, 15.765], [8.914, 0.32, 21.915], [8.048, 9.949, 15.504], [5.416, 1.792, 23.298], [3.657, 9.929, 19.982], [8.915, 1.792, 23.299], [5.414, 7.042, 23.3], [7.163, 5.895, 23.724], [6.215, 2.567, 17.599], [2.635, 0.591, 18.599], [5.532, 10.346, 17.475], [0.166, 0.644, 23.725], [1.916, 1.793, 23.298], [3.74, 2.111, 19.372], [10.046, 6.703, 19.384], [8.887, 8.282, 19.489], [7.164, 4.458, 22.199], [7.014, 1.485, 19.957], [0.166, 4.457, 22.199], [5.299, 4.162, 15.22], [6.963, 4.328, 20.12], [4.934, 7.613, 18.76], [7.389, 8.281, 14.81], [1.918, 5.571, 21.908], [8.942, 4.992, 19.517], [3.661, 8.335, 23.67], [8.914, 3.046, 21.716], [6.759, 4.267, 16.567], [2.075, 3.874, 14.359], [10.404, 9.804, 16.445], [1.862, 6.974, 14.33], [9.055, 3.075, 18.824], [8.506, 5.208, 17.495], [3.349, 3.642, 16.093], [10.442, 3.568, 16.175], [5.913, 2.499, 13.991], [1.996, 7.195, 19.27], [9.347, 5.755, 11.976], [6.046, 5.045, 11.164], [5.488, 8.306, 14.486], [3.512, 3.234, 12.1], [3.511, 9.783, 13.963]]}, "structure_after_r2SCAN": {"cell_angstrom": [10.5, 10.5, 29.0], "elements": "Si O O O O O O O O O Si Si O Si O O O O O Si O O Si Si Si O O Si O O O O O Si Si Si Si O O O Si O Si O O Si O Si O O O O O O O Si Si O O Si O Si Si O O Si O O O O O Si Hf Hf O Hf Hf O O O Hf O Hf O O O O O O O O O O O Hf Hf O O O O O O O O O O O Hf O O O Hf O Hf Hf O Hf O O Hf O Hf Hf O O Hf O O Hf O O Hf Hf O Hf O O O Hf O Hf O O Hf O Tl Tl O O Lu Tl Lu Tl Tl Tl O O O", "tags": "01001000000011111010000110011010001111010101011010101011001001100001111011121212221222222221112211222112122112121211121212221112211121211112122111111111111111", "positions_angstrom": [[1.001, 0.464, 6.269], [0.736, 8.941, 9.844], [0.733, 9.462, 5.642], [10.414, 1.648, 5.927], [2.826, 7.482, 10.157], [9.079, 9.995, 8.606], [3.467, 5.588, 7.481], [7.79, 6.24, 5.281], [2.524, 7.428, 5.656], [0.857, 7.606, 7.594], [3.625, 1.691, 6.733], [9.263, 5.832, 5.864], [9.915, 2.753, 11.708], [5.05, 8.914, 13.286], [3.835, 1.789, 14.29], [8.37, 0.607, 12.126], [7.492, 6.228, 15.911], [1.061, 4.887, 7.83], [1.539, 1.652, 12.751], [0.24, 6.236, 8.224], [2.949, 3.075, 7.219], [9.174, 3.035, 7.96], [0.988, 7.881, 5.991], [8.986, 6.525, 16.646], [3.386, 2.853, 10.504], [4.939, 6.402, 5.333], [7.831, 2.153, 5.903], [0.711, 1.826, 11.339], [0.359, 6.407, 9.824], [4.55, 7.909, 7.413], [4.602, 1.824, 10.134], [6.599, 3.22, 7.96], [0.977, 0.293, 7.875], [2.572, 4.368, 8.093], [8.364, 2.158, 11.569], [0.102, 10.23, 9.142], [7.601, 9.695, 11.989], [7.496, 9.133, 10.478], [10.41, 6.859, 5.271], [4.502, 7.984, 12.055], [3.802, 6.824, 6.448], [7.916, 2.148, 10.026], [9.294, 2.764, 6.337], [7.932, 4.74, 9.764], [5.089, 1.95, 6.065], [4.272, 8.126, 10.455], [3.27, 4.179, 9.568], [7.906, 3.385, 8.938], [10.541, 0.676, 10.45], [3.947, 0.714, 7.966], [0.947, 7.403, 12.113], [9.305, 6.053, 7.488], [7.334, 2.998, 12.466], [6.349, 5.993, 7.443], [8.334, 8.486, 12.796], [2.733, 2.603, 13.388], [7.565, 9.588, 8.937], [6.233, 4.165, 5.506], [6.075, 9.987, 12.55], [6.339, 5.727, 5.836], [6.504, 0.295, 8.711], [4.937, 0.497, 9.206], [1.25, 7.608, 10.572], [2.498, 0.951, 5.821], [7.126, 8.416, 7.918], [6.422, 2.822, 6.374], [9.533, 4.225, 5.611], [9.796, 6.998, 15.243], [5.447, 7.251, 9.71], [1.868, 2.316, 10.317], [4.428, 9.677, 10.012], [5.906, 7.376, 8.148], [2.568, 3.364, 19.574], [9.356, 1.072, 19.685], [8.053, 6.509, 19.856], [9.46, 6.883, 23.364], [5.972, 9.358, 19.325], [2.456, 8.137, 21.78], [3.12, 9.556, 17.228], [2.459, 0.162, 21.974], [4.208, 9.549, 22.263], [5.958, 8.137, 21.782], [6.138, 5.907, 19.756], [0.712, 5.733, 23.788], [4.208, 2.926, 23.735], [9.459, 5.41, 21.978], [0.709, 8.173, 23.736], [5.957, 2.887, 21.778], [7.704, 2.925, 23.734], [7.708, 8.176, 23.739], [4.21, 0.486, 23.788], [7.844, 2.538, 15.457], [4.394, 4.462, 20.168], [6.0, 0.613, 15.147], [4.209, 4.298, 22.263], [0.709, 9.548, 22.266], [0.846, 4.246, 20.204], [3.492, 1.569, 16.923], [0.709, 2.925, 23.733], [7.708, 0.486, 23.793], [2.459, 2.888, 21.778], [7.812, 9.346, 20.131], [10.672, 9.704, 19.985], [4.209, 5.735, 23.791], [2.498, 4.16, 17.791], [9.458, 8.137, 21.782], [5.96, 0.162, 21.974], [7.428, 0.79, 16.59], [6.078, 4.826, 18.136], [5.958, 5.412, 21.975], [8.984, 7.825, 17.612], [7.708, 9.548, 22.268], [1.593, 1.589, 19.122], [2.46, 6.882, 23.362], [6.132, 2.741, 19.582], [8.986, 0.44, 17.866], [4.207, 0.043, 15.838], [9.458, 0.161, 21.979], [8.233, 9.69, 15.496], [5.959, 1.633, 23.362], [4.174, 9.765, 20.066], [9.458, 1.634, 23.363], [5.958, 6.883, 23.364], [7.707, 5.736, 23.788], [6.698, 2.433, 17.669], [3.118, 0.427, 18.697], [5.813, 10.303, 17.575], [0.709, 0.486, 23.789], [2.46, 1.635, 23.362], [4.244, 1.967, 19.431], [10.625, 6.557, 19.378], [9.43, 8.1, 19.6], [7.707, 4.299, 22.263], [7.432, 1.348, 20.024], [0.71, 4.299, 22.263], [5.492, 3.955, 15.367], [7.522, 4.181, 20.19], [5.591, 7.554, 18.856], [7.893, 8.007, 14.663], [2.461, 5.413, 21.972], [9.499, 4.847, 19.499], [4.205, 8.176, 23.734], [9.458, 2.887, 21.78], [7.088, 4.16, 16.553], [2.236, 3.79, 14.353], [10.793, 9.369, 16.186], [1.87, 6.756, 14.194], [9.59, 2.887, 18.868], [9.106, 5.083, 17.42], [3.496, 3.524, 16.096], [10.719, 2.41, 16.832], [6.085, 2.377, 14.036], [2.567, 7.035, 19.386], [9.501, 5.744, 12.078], [6.218, 5.146, 11.314], [5.98, 8.038, 14.317], [3.595, 3.196, 12.086], [3.803, 9.49, 14.13]]}, "run_times": ["melt and quench of 2 cells with the learned potential PET-MAD, 64 runs (158 atoms): 1,978 to 5,809 s each on 4 vCPUs (AMD EPYC, Intel Xeon).", "r²SCAN relaxation, 126 runs (158 atoms): 113 to 1,008 s each on 16 vCPUs (AMD EPYC, Intel Xeon).", "HSE06 single point, 3 runs (158 atoms): 393 to 486 s each on 16 vCPUs (AMD EPYC)."]}